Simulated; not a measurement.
{"material": "amorphous Si₀.₉B₀.₁O₁.₉₅ on 3C-SiC", "family": "amorphous insulators on silicon, germanium and other cubic channels", "design": {"channel": "3C-SiC", "host": "Si", "guest": "B", "share": 0.1, "nitrogen": 0}, "what": "one periodic stack of amorphous Si₀.₉B₀.₁O₁.₉₅ and 3C-SiC(001), with two interfaces", "formula": "B4C60O88Si101", "method": "A stack is periodic, with two abrupt interfaces on 3C-SiC(001), and has no native oxide, interlayer, hydrogen or fixed charge. Both of the channel's faces end in Si. The insulator has just enough extra anions to take the electrons of the faces' cut bonds. The insulator was melted and quenched between the faces by the learned potential PET-MAD, with every mass set to 25 u, under restraints that keep the channel whole, its back bonds free of anions, the anions apart and the film unpolarised. Then r²SCAN relaxed it for up to about eight steps at one k-point, with the channel's inner planes held, and lined up the two sides by the potentials at their atoms. The insulator's edges are medians over 6 cells of the glass alone, which PET-MAD quenched and r²SCAN relaxed. They are from PBE0 with 1/ε∞ of exact exchange, in one snapshot of PET-MAD's zero-point and 300 K vibrations. The channel's edges are HSE06's at r²SCAN's lattice, with the valence edge raised as spin–orbit coupling raises r²SCAN's. The code is our DFT code, but for the channel's lattice and spin–orbit shift and the glass's ε∞, which are VASP's.", "check_against_measurements": {"summary": "This method failed its check, against internal photoemission from one group on 12 channels and photoemission from seven groups on silicon. Between channels, a change in the insulator's conduction edge over the channel's valence edge was 0.68 eV off (root mean square), where 0.5 was allowed and predicting no change gives 0.70. A change of insulator was 0.69 eV off for electrons, against 0.64, and 0.87 for holes, against 0.92. Without silica, both were about twice as far off as predicting no change. Against internal photoemission, the conduction edges of insulators other than silica lay 0.5 eV too low on silicon, on average, and 0.5 eV too high on germanium. Barriers for holes were 0.7 eV too high on average, and Al₂O₃'s and HfO₂'s on silicon 0.9 to 2.3 eV too high. Nine of the alloy channels weren't compared, SiGe among them. The channel's gap, which the barrier for electrons subtracts, is unchecked, as are the density, the permittivity and the bonds.", "properties": {}}, "caveats": ["The potential feels no long-range field, and it sets where the ions near the interface end up, and so the interface's dipole. Melting eight pairs again in r²SCAN moved their mean barriers by up to 0.7 eV, and the standard errors leave that out.", "A stack has a gap if r²SCAN gives it over 0.3 eV at its one k-point. The others are averaged in, and the mean is unsound if they are the majority.", "By our own rule, a cell is partly crystallised if its cations' strongest Bragg peak is over half a perfect crystal's. Glassy ones have 0.15 to 0.4 of it, and some lie between.", "The hybrid's gaps of these glasses can miss those of real films by about 2 eV either way. Silica's is 9.9 eV against a measured 8.9 (Afanas'ev and Stesmans, 2000)."], "against_photoemission": "This very pair wasn't compared. In the check's SiO₂ on 3C-SiC, the insulator's conduction edge over the channel's valence edge is within 0.1 eV of one group's measured value, and the barrier for holes is 1.09 eV above what follows from that group's gap of the insulator. This design may miss by another amount.", "this_stack": {"electron_barrier_ev": 3.974, "hole_barrier_ev": 3.825, "r2scan_gap_at_one_k_point_ev": 2.689}, "mean_of_all_stacks": {"electron_barrier_ev": 3.853, "hole_barrier_ev": 3.946, "percent_with_a_gap": 100.0}, "partly_crystallised": false, "strongest_bragg_peak_of_the_cations": 0.241, "mean_atom_of_the_channel_faces": {"bonds_to_insulator_anions": 2.0, "bonds_to_insulator_cations": 0.0, "bonds_along_the_face": 0.0, "share_with_under_four_bonds": 0.0}, "largest_force_left_ev_angstrom": 0.05, "quench_ps": 13.8, "structure_from_learned_potential": {"lattice_angstrom": [[8.708, 4.354, 0.0], [-4.354, 8.708, 0.0], [0.0, 0.0, 33.795]], "sites_fractional": [["Si", 0.0167, 0.0064, 0.3843], ["Si", 0.3077, 0.1039, 0.3849], ["Si", 0.1922, 0.3965, 0.384], ["Si", 0.4774, 0.491, 0.383], ["Si", 0.3931, 0.7912, 0.386], ["Si", 0.7263, 0.9292, 0.3911], ["Si", 0.6036, 0.2057, 0.3835], ["Si", 0.8975, 0.3016, 0.3849], ["Si", 0.7544, 0.5975, 0.3915], ["Si", 0.1072, 0.698, 0.3873], ["C", 0.2502, 0.2492, 0.353], ["C", 0.3599, 0.9499, 0.3553], ["C", 0.444, 0.6481, 0.3529], ["C", 0.5456, 0.3496, 0.3519], ["C", 0.6574, 0.0543, 0.3537], ["C", 0.7398, 0.7572, 0.3596], ["C", 0.8424, 0.4588, 0.3571], ["C", 0.9528, 0.1527, 0.3533], ["C", 0.0499, 0.8473, 0.3547], ["C", 0.1447, 0.5495, 0.3539], ["Si", 0.1009, 0.2009, 0.3212], ["Si", 0.2027, 0.8988, 0.3224], ["Si", 0.2953, 0.5993, 0.3211], ["Si", 0.3984, 0.2985, 0.3207], ["Si", 0.5061, 0.0001, 0.3223], ["Si", 0.5973, 0.7026, 0.3229], ["Si", 0.698, 0.4022, 0.322], ["Si", 0.8036, 0.1014, 0.3212], ["Si", 0.8965, 0.7993, 0.3236], ["Si", 0.9939, 0.5023, 0.3228], ["C", 0.15, 0.05, 0.2899], ["C", 0.45, 0.15, 0.2899], ["C", 0.35, 0.45, 0.2899], ["C", 0.65, 0.55, 0.2899], ["C", 0.55, 0.85, 0.2899], ["C", 0.85, 0.95, 0.2899], ["C", 0.75, 0.25, 0.2899], ["C", 0.05, 0.35, 0.2899], ["C", 0.95, 0.65, 0.2899], ["C", 0.25, 0.75, 0.2899], ["Si", 0.0, 0.0, 0.2577], ["Si", 0.3, 0.1, 0.2577], ["Si", 0.2, 0.4, 0.2577], ["Si", 0.5, 0.5, 0.2577], ["Si", 0.4, 0.8, 0.2577], ["Si", 0.7, 0.9, 0.2577], ["Si", 0.6, 0.2, 0.2577], ["Si", 0.9, 0.3, 0.2577], ["Si", 0.8, 0.6, 0.2577], ["Si", 0.1, 0.7, 0.2577], ["C", 0.25, 0.25, 0.2255], ["C", 0.35, 0.95, 0.2255], ["C", 0.45, 0.65, 0.2255], ["C", 0.55, 0.35, 0.2255], ["C", 0.65, 0.05, 0.2255], ["C", 0.75, 0.75, 0.2255], ["C", 0.85, 0.45, 0.2255], ["C", 0.95, 0.15, 0.2255], ["C", 0.05, 0.85, 0.2255], ["C", 0.15, 0.55, 0.2255], ["Si", 0.1, 0.2, 0.1933], ["Si", 0.2, 0.9, 0.1933], ["Si", 0.3, 0.6, 0.1933], ["Si", 0.4, 0.3, 0.1933], ["Si", 0.5, 1.0, 0.1933], ["Si", 0.6, 0.7, 0.1933], ["Si", 0.7, 0.4, 0.1933], ["Si", 0.8, 0.1, 0.1933], ["Si", 0.9, 0.8, 0.1933], ["Si", 1.0, 0.5, 0.1933], ["C", 0.15, 0.05, 0.161], ["C", 0.45, 0.15, 0.161], ["C", 0.35, 0.45, 0.161], ["C", 0.65, 0.55, 0.161], ["C", 0.55, 0.85, 0.161], ["C", 0.85, 0.95, 0.161], ["C", 0.75, 0.25, 0.161], ["C", 0.05, 0.35, 0.161], ["C", 0.95, 0.65, 0.161], ["C", 0.25, 0.75, 0.161], ["Si", 0.0, 0.0, 0.1288], ["Si", 0.3, 0.1, 0.1288], ["Si", 0.2, 0.4, 0.1288], ["Si", 0.5, 0.5, 0.1288], ["Si", 0.4, 0.8, 0.1288], ["Si", 0.7, 0.9, 0.1288], ["Si", 0.6, 0.2, 0.1288], ["Si", 0.9, 0.3, 0.1288], ["Si", 0.8, 0.6, 0.1288], ["Si", 0.1, 0.7, 0.1288], ["C", 0.25, 0.25, 0.0966], ["C", 0.35, 0.95, 0.0966], ["C", 0.45, 0.65, 0.0966], ["C", 0.55, 0.35, 0.0966], ["C", 0.65, 0.05, 0.0966], ["C", 0.75, 0.75, 0.0966], ["C", 0.85, 0.45, 0.0966], ["C", 0.95, 0.15, 0.0966], ["C", 0.05, 0.85, 0.0966], ["C", 0.15, 0.55, 0.0966], ["Si", 0.1004, 0.1981, 0.065], ["Si", 0.1998, 0.9001, 0.0657], ["Si", 0.2995, 0.6021, 0.0645], ["Si", 0.4023, 0.3061, 0.0632], ["Si", 0.4986, 0.0063, 0.0657], ["Si", 0.5964, 0.7003, 0.0643], ["Si", 0.6987, 0.4011, 0.0612], ["Si", 0.8018, 0.1, 0.065], ["Si", 0.9003, 0.7953, 0.0654], ["Si", 0.9964, 0.496, 0.0633], ["C", 0.1522, 0.0477, 0.0336], ["C", 0.4532, 0.1567, 0.0309], ["C", 0.3492, 0.4568, 0.0299], ["C", 0.6395, 0.5528, 0.0271], ["C", 0.5457, 0.8568, 0.0355], ["C", 0.8529, 0.9462, 0.0354], ["C", 0.7551, 0.2471, 0.0289], ["C", 0.0489, 0.3435, 0.0313], ["C", 0.9437, 0.6451, 0.0305], ["C", 0.2469, 0.7529, 0.0332], ["Si", 0.0056, 0.9795, 0.0036], ["Si", 0.2972, 0.1078, 0.0016], ["Si", 0.1977, 0.3996, 0.0006], ["Si", 0.473, 0.5374, 0.9925], ["Si", 0.3933, 0.824, 0.0036], ["Si", 0.6987, 0.9028, 0.0062], ["Si", 0.6095, 0.1797, 0.9979], ["Si", 0.9175, 0.2636, 0.997], ["Si", 0.7845, 0.626, 0.9971], ["Si", 0.1001, 0.694, 0.0014], ["O", 0.9356, 0.4459, 0.4699], ["O", 0.9433, 0.9115, 0.5962], ["O", 0.3262, 0.6362, 0.9022], ["O", 0.7317, 0.2805, 0.6809], ["O", 0.384, 0.5415, 0.7646], ["O", 0.0602, 0.1167, 0.5651], ["Si", 0.6874, 0.1869, 0.5274], ["O", 0.8183, 0.1536, 0.8257], ["O", 0.1484, 0.8051, 0.8622], ["O", 0.9585, 0.1122, 0.9784], ["Si", 0.9562, 0.2525, 0.826], ["O", 0.5222, 0.2052, 0.8812], ["Si", 0.7409, 0.8425, 0.6701], ["O", 0.2582, 0.2719, 0.5466], ["O", 0.9582, 0.15, 0.696], ["Si", 0.4069, 0.1019, 0.7015], ["Si", 0.5515, 0.0216, 0.4684], ["O", 0.5926, 0.1672, 0.488], ["Si", 0.2531, 0.6737, 0.8596], ["Si", 0.8312, 0.6679, 0.5435], ["Si", 0.5533, 0.6016, 0.6419], ["O", 0.0175, 0.4026, 0.5435], ["O", 0.3701, 0.7039, 0.8267], ["O", 0.4882, 0.3735, 0.8193], ["O", 0.433, 0.9405, 0.6861], ["O", 0.8029, 0.6508, 0.4348], ["O", 0.0481, 0.3447, 0.406], ["O", 0.4573, 0.6416, 0.4863], ["O", 0.9172, 0.6551, 0.5844], ["Si", 0.5284, 0.9042, 0.7262], ["O", 0.3507, 0.4042, 0.8867], ["O", 0.9205, 0.3404, 0.9551], ["O", 0.4542, 0.1647, 0.4052], ["O", 0.2419, 0.0186, 0.7793], ["O", 0.083, 0.9311, 0.7199], ["O", 0.8898, 0.7709, 0.6591], ["Si", 0.8638, 0.0895, 0.8697], ["O", 0.7482, 0.0073, 0.6615], ["Si", 0.3598, 0.6974, 0.7785], ["Si", 0.9741, 0.7649, 0.6168], ["O", 0.2465, 0.2519, 0.9784], ["O", 0.3862, 0.026, 0.4632], ["O", 0.7077, 0.0373, 0.548], ["Si", 0.2343, 0.1765, 0.794], ["O", 0.6308, 0.5146, 0.6076], ["Si", 0.647, 0.2358, 0.9106], ["O", 0.1478, 0.5478, 0.9783], ["O", 0.7537, 0.1093, 0.9048], ["O", 0.3353, 0.4474, 0.4073], ["Si", 0.9988, 0.8309, 0.8409], ["Si", 0.3722, 0.6044, 0.5264], ["O", 0.8811, 0.9596, 0.4096], ["Si", 0.2655, 0.6476, 0.6034], ["O", 0.996, 0.1971, 0.8713], ["Si", 0.9897, 0.5389, 0.8495], ["O", 0.2457, 0.7609, 0.4043], ["O", 0.4716, 0.4946, 0.5472], ["Si", 0.9624, 0.3306, 0.503], ["O", 0.9065, 0.9303, 0.8683], ["B", 0.41, 0.7445, 0.4635], ["O", 0.9263, 0.4151, 0.8238], ["O", 0.5971, 0.2609, 0.9563], ["Si", 0.9327, 0.609, 0.4618], ["O", 0.0121, 0.8972, 0.7971], ["O", 0.2087, 0.7513, 0.7655], ["Si", 0.1612, 0.15, 0.529], ["Si", 0.8263, 0.1553, 0.6659], ["Si", 0.8503, 0.4453, 0.9245], ["O", 0.226, 0.0058, 0.5156], ["Si", 0.0992, 0.062, 0.69], ["O", 0.9616, 0.5136, 0.8961], ["O", 0.3924, 0.6337, 0.6337], ["O", 0.8902, 0.1758, 0.6215], ["O", 0.6808, 0.8449, 0.7155], ["O", 0.7442, 0.7763, 0.9793], ["O", 0.0796, 0.2175, 0.4914], ["O", 0.439, 0.4729, 0.9483], ["O", 0.3463, 0.9639, 0.9788], ["O", 0.5649, 0.5005, 0.6798], ["O", 0.4753, 0.7765, 0.4284], ["B", 0.6744, 0.9117, 0.5327], ["O", 0.7272, 0.7957, 0.5482], ["O", 0.2093, 0.493, 0.5931], ["O", 0.6117, 0.5292, 0.4084], ["O", 0.4711, 0.7962, 0.7581], ["O", 0.1378, 0.7332, 0.6223], ["O", 0.9218, 0.6838, 0.837], ["O", 0.0513, 0.6469, 0.4301], ["O", 0.7424, 0.5284, 0.5374], ["O", 0.0524, 0.8392, 0.9788], ["O", 0.1092, 0.0346, 0.6425], ["O", 0.2974, 0.8114, 0.48], ["O", 0.1609, 0.0542, 0.4073], ["O", 0.2972, 0.194, 0.8382], ["Si", 0.1347, 0.9003, 0.7645], ["O", 0.2431, 0.1333, 0.7021], ["Si", 0.621, 0.4575, 0.5632], ["O", 0.8283, 0.2431, 0.5104], ["O", 0.505, 0.0651, 0.7411], ["O", 0.4438, 0.6953, 0.9776], ["O", 0.6377, 0.9762, 0.4297], ["O", 0.6522, 0.031, 0.9797], ["Si", 0.5862, 0.3447, 0.6955], ["B", 0.3736, 0.5076, 0.913], ["B", 0.2995, 0.949, 0.4861], ["O", 0.5703, 0.3587, 0.7433], ["O", 0.6302, 0.7486, 0.6462], ["O", 0.7279, 0.3763, 0.899], ["O", 0.5853, 0.9026, 0.5012], ["O", 0.2337, 0.5204, 0.5152], ["O", 0.7499, 0.2521, 0.4071], ["Si", 0.4139, 0.2948, 0.856], ["O", 0.6313, 0.2925, 0.56], ["O", 0.073, 0.2184, 0.7939], ["O", 0.471, 0.2357, 0.6797], ["O", 0.1552, 0.5482, 0.8439], ["Si", 0.0012, 0.0626, 0.606], ["Si", 0.444, 0.3895, 0.7731], ["Si", 0.1811, 0.4209, 0.551], ["O", 0.7859, 0.5538, 0.9546], ["O", 0.3199, 0.2801, 0.7657], ["O", 0.9263, 0.6881, 0.5039], ["O", 0.3263, 0.7122, 0.5616]]}, "structure_after_r2scan": {"lattice_angstrom": [[8.708, 4.354, 0.0], [-4.354, 8.708, 0.0], [0.0, 0.0, 33.795]], "sites_fractional": [["Si", 0.0183, 0.0049, 0.3842], ["Si", 0.3084, 0.1026, 0.3847], ["Si", 0.1933, 0.3961, 0.3837], ["Si", 0.4786, 0.4905, 0.3827], ["Si", 0.3949, 0.7898, 0.3859], ["Si", 0.7286, 0.9267, 0.391], ["Si", 0.6031, 0.2036, 0.3839], ["Si", 0.898, 0.2998, 0.3845], ["Si", 0.7583, 0.5927, 0.3919], ["Si", 0.1103, 0.6971, 0.3873], ["C", 0.2507, 0.2484, 0.353], ["C", 0.3607, 0.9486, 0.3553], ["C", 0.4446, 0.6474, 0.3527], ["C", 0.5458, 0.3478, 0.3522], ["C", 0.6576, 0.0524, 0.3541], ["C", 0.7429, 0.755, 0.3605], ["C", 0.8431, 0.4568, 0.3568], ["C", 0.9535, 0.1511, 0.3532], ["C", 0.0517, 0.8461, 0.3549], ["C", 0.1457, 0.5492, 0.3538], ["Si", 0.1011, 0.2006, 0.3213], ["Si", 0.2036, 0.8979, 0.3225], ["Si", 0.2958, 0.5996, 0.3211], ["Si", 0.3988, 0.2982, 0.3209], ["Si", 0.5063, 0.9999, 0.3224], ["Si", 0.5984, 0.7018, 0.3232], ["Si", 0.6979, 0.4015, 0.3222], ["Si", 0.8035, 0.1008, 0.3215], ["Si", 0.8978, 0.7991, 0.3239], ["Si", 0.9946, 0.5019, 0.3229], ["C", 0.15, 0.05, 0.2899], ["C", 0.45, 0.15, 0.2899], ["C", 0.35, 0.45, 0.2899], ["C", 0.65, 0.55, 0.2899], ["C", 0.55, 0.85, 0.2899], ["C", 0.85, 0.95, 0.2899], ["C", 0.75, 0.25, 0.2899], ["C", 0.05, 0.35, 0.2899], ["C", 0.95, 0.65, 0.2899], ["C", 0.25, 0.75, 0.2899], ["Si", 0.0, 0.0, 0.2577], ["Si", 0.3, 0.1, 0.2577], ["Si", 0.2, 0.4, 0.2577], ["Si", 0.5, 0.5, 0.2577], ["Si", 0.4, 0.8, 0.2577], ["Si", 0.7, 0.9, 0.2577], ["Si", 0.6, 0.2, 0.2577], ["Si", 0.9, 0.3, 0.2577], ["Si", 0.8, 0.6, 0.2577], ["Si", 0.1, 0.7, 0.2577], ["C", 0.25, 0.25, 0.2255], ["C", 0.35, 0.95, 0.2255], ["C", 0.45, 0.65, 0.2255], ["C", 0.55, 0.35, 0.2255], ["C", 0.65, 0.05, 0.2255], ["C", 0.75, 0.75, 0.2255], ["C", 0.85, 0.45, 0.2255], ["C", 0.95, 0.15, 0.2255], ["C", 0.05, 0.85, 0.2255], ["C", 0.15, 0.55, 0.2255], ["Si", 0.1, 0.2, 0.1933], ["Si", 0.2, 0.9, 0.1933], ["Si", 0.3, 0.6, 0.1933], ["Si", 0.4, 0.3, 0.1933], ["Si", 0.5, 1.0, 0.1933], ["Si", 0.6, 0.7, 0.1933], ["Si", 0.7, 0.4, 0.1933], ["Si", 0.8, 0.1, 0.1933], ["Si", 0.9, 0.8, 0.1933], ["Si", 1.0, 0.5, 0.1933], ["C", 0.15, 0.05, 0.161], ["C", 0.45, 0.15, 0.161], ["C", 0.35, 0.45, 0.161], ["C", 0.65, 0.55, 0.161], ["C", 0.55, 0.85, 0.161], ["C", 0.85, 0.95, 0.161], ["C", 0.75, 0.25, 0.161], ["C", 0.05, 0.35, 0.161], ["C", 0.95, 0.65, 0.161], ["C", 0.25, 0.75, 0.161], ["Si", 0.0, 0.0, 0.1288], ["Si", 0.3, 0.1, 0.1288], ["Si", 0.2, 0.4, 0.1288], ["Si", 0.5, 0.5, 0.1288], ["Si", 0.4, 0.8, 0.1288], ["Si", 0.7, 0.9, 0.1288], ["Si", 0.6, 0.2, 0.1288], ["Si", 0.9, 0.3, 0.1288], ["Si", 0.8, 0.6, 0.1288], ["Si", 0.1, 0.7, 0.1288], ["C", 0.25, 0.25, 0.0966], ["C", 0.35, 0.95, 0.0966], ["C", 0.45, 0.65, 0.0966], ["C", 0.55, 0.35, 0.0966], ["C", 0.65, 0.05, 0.0966], ["C", 0.75, 0.75, 0.0966], ["C", 0.85, 0.45, 0.0966], ["C", 0.95, 0.15, 0.0966], ["C", 0.05, 0.85, 0.0966], ["C", 0.15, 0.55, 0.0966], ["Si", 0.1011, 0.1975, 0.065], ["Si", 0.2001, 0.8997, 0.0656], ["Si", 0.2996, 0.6018, 0.0646], ["Si", 0.4028, 0.3049, 0.0631], ["Si", 0.4996, 0.0054, 0.0653], ["Si", 0.5971, 0.6998, 0.0644], ["Si", 0.6997, 0.3998, 0.0615], ["Si", 0.8024, 0.099, 0.0649], ["Si", 0.9005, 0.7945, 0.0653], ["Si", 0.9973, 0.4956, 0.0634], ["C", 0.153, 0.0472, 0.0337], ["C", 0.4553, 0.1564, 0.0304], ["C", 0.3501, 0.4561, 0.0307], ["C", 0.6422, 0.5511, 0.0277], ["C", 0.5465, 0.8551, 0.0355], ["C", 0.8532, 0.9448, 0.0354], ["C", 0.7568, 0.2463, 0.0291], ["C", 0.0506, 0.3434, 0.0319], ["C", 0.9446, 0.6441, 0.0306], ["C", 0.2475, 0.7524, 0.0334], ["Si", 0.0061, 0.9788, 0.0038], ["Si", 0.2985, 0.1064, 0.0017], ["Si", 0.199, 0.3991, 0.0011], ["Si", 0.4776, 0.5353, 0.9949], ["Si", 0.3942, 0.8216, 0.0036], ["Si", 0.6998, 0.8994, 0.0063], ["Si", 0.6139, 0.1776, 0.9976], ["Si", 0.9207, 0.2635, 0.9979], ["Si", 0.7868, 0.6225, 0.9972], ["Si", 0.101, 0.6938, 0.0017], ["O", 0.9608, 0.4349, 0.4727], ["O", 0.9753, 0.8954, 0.5976], ["O", 0.3461, 0.6179, 0.9045], ["O", 0.7669, 0.2596, 0.6848], ["O", 0.419, 0.5255, 0.7655], ["O", 0.089, 0.1087, 0.5689], ["Si", 0.7166, 0.1691, 0.5302], ["O", 0.8513, 0.136, 0.8267], ["O", 0.1774, 0.7873, 0.8631], ["O", 0.9591, 0.112, 0.979], ["Si", 0.987, 0.2375, 0.8271], ["O", 0.5542, 0.1837, 0.8803], ["Si", 0.7733, 0.821, 0.673], ["O", 0.2877, 0.2568, 0.5475], ["O", 0.9925, 0.1246, 0.6992], ["Si", 0.4434, 0.0779, 0.7047], ["Si", 0.5721, 0.0092, 0.4718], ["O", 0.6187, 0.1525, 0.4915], ["Si", 0.2787, 0.6535, 0.8616], ["Si", 0.8539, 0.6516, 0.5454], ["Si", 0.5808, 0.5823, 0.6441], ["O", 0.0467, 0.3889, 0.5458], ["O", 0.4007, 0.678, 0.8298], ["O", 0.5199, 0.3589, 0.8207], ["O", 0.4699, 0.9156, 0.6905], ["O", 0.81, 0.6273, 0.4366], ["O", 0.0484, 0.3445, 0.4053], ["O", 0.477, 0.6341, 0.4858], ["O", 0.9443, 0.6402, 0.5855], ["Si", 0.567, 0.8834, 0.7306], ["O", 0.3877, 0.3884, 0.8885], ["O", 0.9335, 0.341, 0.9561], ["O", 0.4541, 0.16, 0.4056], ["O", 0.2751, 0.0043, 0.781], ["O", 0.1205, 0.9074, 0.7217], ["O", 0.9221, 0.7531, 0.6604], ["Si", 0.8961, 0.0755, 0.8712], ["O", 0.7781, 0.9866, 0.665], ["Si", 0.3957, 0.6789, 0.7817], ["Si", 0.0045, 0.7478, 0.6178], ["O", 0.2479, 0.2512, 0.979], ["O", 0.407, 0.0165, 0.4687], ["O", 0.7393, 0.0179, 0.5497], ["Si", 0.2651, 0.1627, 0.7955], ["O", 0.6503, 0.4996, 0.6081], ["Si", 0.6745, 0.2224, 0.9106], ["O", 0.1497, 0.5476, 0.979], ["O", 0.786, 0.0992, 0.906], ["O", 0.3364, 0.4465, 0.4069], ["Si", 0.0286, 0.8161, 0.842], ["Si", 0.4025, 0.5874, 0.5266], ["O", 0.8835, 0.9581, 0.4095], ["Si", 0.2979, 0.6302, 0.6049], ["O", 0.0285, 0.1829, 0.8723], ["Si", 0.0129, 0.5252, 0.8507], ["O", 0.2482, 0.7606, 0.4045], ["O", 0.5042, 0.4732, 0.5442], ["Si", 0.9885, 0.3189, 0.5054], ["O", 0.9391, 0.9161, 0.87], ["B", 0.4226, 0.7352, 0.4633], ["O", 0.9523, 0.3993, 0.8253], ["O", 0.6161, 0.2543, 0.9548], ["Si", 0.9447, 0.5963, 0.4626], ["O", 0.0456, 0.8834, 0.7984], ["O", 0.2464, 0.7356, 0.7683], ["Si", 0.1858, 0.1366, 0.5314], ["Si", 0.8593, 0.1329, 0.6698], ["Si", 0.8628, 0.4431, 0.9252], ["O", 0.2426, 0.9882, 0.5191], ["Si", 0.1346, 0.039, 0.6922], ["O", 0.9763, 0.5109, 0.8972], ["O", 0.4202, 0.6184, 0.637], ["O", 0.9206, 0.1554, 0.6254], ["O", 0.7178, 0.822, 0.7189], ["O", 0.7445, 0.7721, 0.9796], ["O", 0.1047, 0.2044, 0.4938], ["O", 0.4549, 0.462, 0.9517], ["O", 0.3469, 0.9618, 0.9791], ["O", 0.5953, 0.4763, 0.6809], ["O", 0.4802, 0.7718, 0.4278], ["B", 0.6998, 0.8934, 0.5347], ["O", 0.7446, 0.7748, 0.5513], ["O", 0.2434, 0.4754, 0.5946], ["O", 0.6125, 0.5295, 0.4079], ["O", 0.5106, 0.7793, 0.7636], ["O", 0.168, 0.7152, 0.6227], ["O", 0.9507, 0.6703, 0.8361], ["O", 0.0563, 0.6441, 0.4302], ["O", 0.7726, 0.5076, 0.5396], ["O", 0.0529, 0.8386, 0.9791], ["O", 0.1417, 0.0144, 0.6446], ["O", 0.3112, 0.7995, 0.481], ["O", 0.1624, 0.0531, 0.4071], ["O", 0.3256, 0.1821, 0.8398], ["Si", 0.1705, 0.8831, 0.7668], ["O", 0.2795, 0.1093, 0.704], ["Si", 0.648, 0.4378, 0.5642], ["O", 0.8556, 0.2292, 0.513], ["O", 0.5434, 0.0456, 0.7443], ["O", 0.444, 0.6906, 0.9786], ["O", 0.6438, 0.9709, 0.4306], ["O", 0.6531, 0.0271, 0.9798], ["Si", 0.6197, 0.3229, 0.6979], ["B", 0.3983, 0.4919, 0.9154], ["B", 0.3176, 0.9354, 0.4892], ["O", 0.604, 0.3402, 0.7455], ["O", 0.6616, 0.7265, 0.6498], ["O", 0.7497, 0.3655, 0.898], ["O", 0.6125, 0.8871, 0.5029], ["O", 0.2612, 0.5063, 0.5168], ["O", 0.7506, 0.2508, 0.4068], ["Si", 0.4457, 0.2792, 0.8573], ["O", 0.6607, 0.2724, 0.5637], ["O", 0.1041, 0.2052, 0.7948], ["O", 0.5072, 0.2107, 0.6824], ["O", 0.1792, 0.5285, 0.8464], ["Si", 0.0323, 0.0457, 0.6088], ["Si", 0.4767, 0.3732, 0.7747], ["Si", 0.211, 0.4055, 0.5524], ["O", 0.7912, 0.5497, 0.9545], ["O", 0.3529, 0.2637, 0.7668], ["O", 0.941, 0.6776, 0.5046], ["O", 0.3637, 0.692, 0.5634]]}, "definitions": "The barrier for holes is the channel's valence edge less the insulator's, and that for electrons is the insulator's conduction edge less the channel's. By our own rule, the glass's valence edge passes over one filled level for every 20 anions, which in oxides usually puts it 0.2 to 0.7 eV under the highest, and with nitrogen can put it further. Its conduction edge passes over up to as many empty levels that are spread over fewer than ten atoms.", "run_times": ["r²SCAN and HSE06 on the channel's crystal in our DFT code (8 atoms): 9 s on 16 vCPUs (AMD EPYC).", "melt, quench and vibrations of the glass with PET-MAD, 6 runs (118 atoms): 2,269 to 2,342 s each on 4 vCPUs (AMD EPYC).", "r²SCAN relaxation of the glass in our DFT code, 6 runs (118 atoms): 123 to 298 s each on 16 vCPUs (AMD EPYC).", "levels of the glass in our DFT code, once with HSE06 and twice with dielectric-dependent PBE0, 6 runs (118 atoms): 240 to 403 s each on 16 vCPUs (AMD EPYC, Intel Xeon).", "melt and quench of the insulator on the channel with PET-MAD, 10 runs (253 atoms): 647 to 1,498 s each on 16 vCPUs (AMD EPYC, Intel Xeon).", "r²SCAN relaxation of the stack in our DFT code, 10 runs (253 atoms): 77 to 260 s each on 16 vCPUs (AMD EPYC, Intel Xeon)."]}